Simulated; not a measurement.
{"formula": "CoPt2", "space_group": "Cm", "property": "electric field gradients and quadrupole couplings", "method": {"name": "r²SCAN", "program": "dft", "known_error": "These runs use the DFT code's usual PAW data, as the ground state did."}, "notes": ["The gradients are for atoms at rest. Vzz is the tensor's principal value of largest size. A coupling is the size of eQVzz/h, for the isotope's tabulated quadrupole moment Q (Stone, IAEA, INDC(NDS)-0833, 2021). A site's number counts its element's sites in the structure's order.", "Spin–orbit coupling is left out, which can move the gradients at and beside Pt. In our tests it moved some heavy elements' by next to nothing, and Bi's in Bi₂Se₃ by over half.", "The gradients are those of the magnetic state, whose order, uneven filling of the orbitals or slight distortion can give a site a gradient or an asymmetry that the structure's symmetry forbids. Where it makes a site's atoms differ, the largest is given. An NQR line leaves out the hyperfine field of that order, which would split it.", "The remaining notes are on the crystal's structure and ground state.", "r²SCAN puts the magnetic metals Cr, Fe and Co too low in energy beside many of their compounds, so one that has been made can seem unstable, most of all where that element is among its competing phases.", "r²SCAN can give a metal moments that are too large, or that the real one lacks, and can choose the wrong order."], "caution": "Some of these results are doubtful; see the notes after them.", "structure": {"cell": {"a": 10.127, "b": 2.722, "c": 6.397, "beta": 104.86}, "sites": [["Co", "2a", 0, 0, 0], ["Co", "2a", 0.3345, 0, 0.6697], ["Pt", "2a", 0.0464, 0, 0.6259], ["Pt", "2a", 0.3946, 0, 0.2744], ["Pt", "2a", 0.6711, 0, 0.3442], ["Pt", "2a", 0.7287, 0, 0.9405]], "relaxed_in": "r²SCAN", "starting_structure": "a calculated one from the Alexandria database"}, "values": {"sites": {"Co1": {"Vzz_1e21_V_per_m2": -0.87, "asymmetry": 0.97, "isotope": "59Co", "quadrupole_coupling_size_MHz": 8.86, "highest_NQR_line_MHz": 1.71}, "Co2": {"Vzz_1e21_V_per_m2": 2.6, "asymmetry": 0.9, "isotope": "59Co", "quadrupole_coupling_size_MHz": 26.4, "highest_NQR_line_MHz": 5.17}, "Pt1": {"Vzz_1e21_V_per_m2": 4.82, "asymmetry": 0.65, "Vzz_axis": "at 48° to its shortest bond (to Co)"}, "Pt2": {"Vzz_1e21_V_per_m2": 3.94, "asymmetry": 0.44, "Vzz_axis": "towards a neighbouring Co"}, "Pt3": {"Vzz_1e21_V_per_m2": 5.33, "asymmetry": 0.2, "Vzz_axis": "at 32° to its shortest bond (to Co)"}, "Pt4": {"Vzz_1e21_V_per_m2": 4.92, "asymmetry": 0.26, "Vzz_axis": "at 38° to its shortest bond (to Co)"}}}, "ground_state": {"method": "r²SCAN", "program": "dft", "energy_above_hull_meV_per_atom": 101, "magnetic_order": "ferromagnetic"}, "notes_on_the_results": {"notes": ["At Pt1, a coarser mesh of k-points changes the gradient by 6%.", "At Pt2, a coarser mesh of k-points changes the gradient by 5%.", "At Pt3, a coarser mesh of k-points changes the gradient by 7%.", "By Löwdin's projections in the DFT code, Pt1's d orbitals hold 8.98 electrons, and dxy + dx²−y² − (dxz + dyz)/2 − dz² is −0.05, with z along the axis of Vzz; Pt3's d orbitals hold 9.05 electrons, and dxy + dx²−y² − (dxz + dyz)/2 − dz² is −0.05, with z along the axis of Vzz; Pt4's d orbitals hold 9.01 electrons, and dxy + dx²−y² − (dxz + dyz)/2 − dz² is −0.09, with z along the axis of Vzz. These counts move charge from anions to cations, so they compare only between sites with like neighbours, and to about 0.03 electron. A positive imbalance makes Vzz more positive, but uneven p orbitals, which aren't counted, often outweigh it.", "The gradient at Pt1, Pt2, Pt3 and Pt4 is what is left of large parts that cancel.", "At Co1 and Co2, a coarser mesh of k-points may change the gradient by up to a quarter, or by 0.04 × 10²¹ V/m² where it is small.", "We haven't compared a gradient at Pt1, Pt2, Pt3 and Pt4 with measurement, so the known error doesn't cover it.", "Where the asymmetry is near 1, Vzz's sign and axis say little.", "The remaining notes are on the crystal's structure and ground state.", "The crystal lies 101 meV per atom above another structure of this formula, one from Alexandria in space group I4/mmm."]}, "run_times": {"this_property": ["r²SCAN single point with electric field gradients (6 atoms, 5,400 k-points, spin-polarised): 4.4 min on 16 vCPUs (Intel Xeon).", "r²SCAN single point with electric field gradients on a coarser k-mesh as a check (6 atoms, 2,304 k-points, spin-polarised): 2.0 min on 16 vCPUs (Intel Xeon).", "r²SCAN single point (6 atoms, 1,120 k-points, spin-polarised): 3.0 min on 16 vCPUs (Intel Xeon).", "Together these used 2.5 vCPU-hours."]}}